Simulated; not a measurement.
{"formula": "Ta0.75Hf0.25B2", "space_group": "P6/mmm", "property": "random alloy", "of": {"alloy": "Ta1-xHfxB2", "x": 0.25}, "method": {"name": "r²SCAN on a special quasirandom cell of 60 atoms, at 0 K and without the entropy of mixing", "program": "The DFT code, and icet 4.0 for the arrangement", "known_error": "We have no test on such alloys, and in our tests on eight alloys of two metals, the mixing energy missed the measured or fitted one by 17 meV per atom on average, and by 48 in Cu–Au."}, "notes": ["Neither end member was found to have moments, and the cell was calculated without spin.", "The distances are means over each shared site's 12 nearest atoms.", "The formation energy is relative to hcp Hf, bcc Ta and α-rhombohedral B."], "structure": {"cell": {"a": 3.102, "c": 3.342}, "sites": [[{"Ta": 0.75, "Hf": 0.25}, "1a", 0, 0, 0], ["B", "2d", "1/3", "2/3", 0.5]], "relaxed_in": "r²SCAN", "starting_structure": "one between the relaxed TaB2 and HfB2, both begun in the structure of TaB2, which is a measured one from the Crystallography Open Database"}, "values": {"mixing_energy_meV_per_atom": -4.2, "interaction_parameter_eV_per_shared_site": -0.067, "formation_energy_eV_per_atom": -0.782, "density_g_per_cm3": 12.05, "volume_Å3_per_atom": 9.28, "volume_above_vegards_law_percent": -0.2, "mean_nearest_neighbour_distances_Å": {"Ta–B": 2.45, "Hf–B": 2.46}}, "ground_state": {"method": "r²SCAN", "program": "dft", "energy_above_hull_meV_per_atom": 44}, "notes_on_the_results": {"notes": ["Among measured and predicted phases the hull is of Ta5B12 (R-3m), HfB2 (P6/mmm) and Ta3B4 (Immm), and lies 48 meV per atom below the end members in this structure, from which the mixing energy is taken.", "The mixing energy takes the end members on the cell's own k-points, and would be −4.4 meV per atom with them on their usual meshes. In our tests on small cells of metals, the k-points left errors of up to 4 meV per atom in the mixing energy.", "The structure is the supercell's average, in TaB2's symmetry, and the atoms lie up to 0.03 Å from its sites. A learned potential took the relaxation's first steps, and DFT finished it."]}, "run_times": {"this_property": ["r²SCAN single point, 5 runs (3 atoms): from 3 s (448 k-points, spin-polarised) to 25 s (3,600 k-points) on 4 vCPUs, summing to 38 s.", "r²SCAN relaxation (3 atoms, 1,584 k-points, 5 steps): 4 s on 4 vCPUs (Intel Xeon 6975P-C).", "r²SCAN relaxation (3 atoms, 8,820 k-points, 6 steps): 3 s on one H100 GPU.", "r²SCAN single point with band energies (3 atoms, 2,028 k-points, bands at 540 k-points): 5 s on 4 vCPUs (Intel Xeon 6975P-C).", "r²SCAN single point with density of states (3 atoms, 6,137 k-points): 4 s on 4 vCPUs (AMD EPYC 9R05).", "r²SCAN+SOC single point with density of states (3 atoms, 6,137 k-points): 3 s on one H100 GPU.", "The learned potential PET-MAD, first guess at the structure, which DFT may not use (3 atoms): 14 s on 4 vCPUs (AMD EPYC).", "r²SCAN single point, 5 runs (3 atoms): from 4 s (1,210 k-points, light settings) to 36 s (3,600 k-points) on 4 vCPUs (AMD EPYC), summing to 56 s.", "r²SCAN single point (60 atoms, 180 k-points): 1.9 min on 16 vCPUs (AMD EPYC).", "r²SCAN relaxation, 2 runs (3 atoms): 7 s (1,584 k-points, 6 steps) and 15 s (8,379 k-points, 5 steps) on 4 vCPUs (AMD EPYC).", "r²SCAN relaxation (60 atoms, 80 k-points, 5 steps): 94 s on 16 vCPUs (AMD EPYC).", "r²SCAN single point with band energies (3 atoms, 1,617 k-points, bands at 500 k-points): 7 s on 4 vCPUs (AMD EPYC).", "The learned potential PET-MAD, relaxations of the shaken end members, with the choice of their supercell (60 atoms): 38 s on 4 vCPUs (AMD EPYC).", "icet and the learned potential PET-MAD, search for a special quasirandom structure, and its relaxation to start DFT from (60 atoms): 36 s on 4 vCPUs (AMD EPYC).", "Together these used 71 vCPU-minutes and 6 s of an H100.", "Of these, the runs added for a random alloy's supercell (methods run: r²SCAN, a learned potential) used 71 vCPU-minutes and 3 s of an H100.", "A calculation may also rest on runs that weren't added for it.", "Its runs, timed or not, include those on its pure end members."]}}